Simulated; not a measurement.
{"formula": "Ca3Ir2Si3", "space_group": "Cmcm", "property": "plasma frequency and Fermi velocity", "method": {"name": "r²SCAN", "program": "The DFT code and BoltzTraP2 26.3.1", "known_error": "In our tests on 28 metals, its plasma frequencies missed the measured ones by 13% in the median and were mostly too high, most of all in the magnets Fe and FeSn, at 1.7 and 2.6 times the measured."}, "notes": ["BoltzTraP2 interpolated the bands from 1910 irreducible k-points. The sums over the Fermi surface are at 300 K, without spin–orbit coupling. The plasma frequency is Drude's, unscreened. All electrons are taken to have one mean free path λ, which isn't calculated. Correlations that make electrons heavier are left out."], "structure": {"cell": {"a": 4.21, "b": 10.872, "c": 14.387}, "sites": [["Ca", "4c", 0, 0.1333, 0.25], ["Ca", "8f", 0, 0.4329, 0.1092], ["Ir", "8f", 0, 0.2844, 0.6056], ["Si", "4c", 0, 0.8305, 0.25], ["Si", "8f", 0, 0.1638, 0.038]], "relaxed_in": "r²SCAN", "starting_structure": "a calculated one from the Alexandria database"}, "values": {"plasma_frequency_eV": 3.25, "rms_fermi_velocity_1e5_m_per_s": 4.09, "resistivity_times_mean_free_path_1e-16_ohm_m2": 20.7, "lowest_plasma_frequency_eV": 1.76, "highest_plasma_frequency_eV": 4.49, "resistivity_times_mean_free_path_along_best_axis_1e-16_ohm_m2": 11.7, "resistivity_times_mean_free_path_along_worst_axis_1e-16_ohm_m2": 56.5}, "ground_state": {"method": "r²SCAN", "program": "dft", "energy_above_hull_meV_per_atom": 71, "magnetic_order": "none"}, "notes_on_the_results": {"notes": ["The plasma frequency is 4.49 eV along a, 2.91 along c and 1.76 along b, with a root mean square of 3.25. On their own k-mesh, these sums have 0.50 states per eV and atom at the Fermi level.", "The resistivity times λ is 11.7 × 10⁻¹⁶ Ω m² along a, 24.1 along c and 56.5 along b, with a harmonic mean of 20.7."]}, "run_times": {"this_property": ["r²SCAN single point with band energies, 10 runs (16 atoms, 180 k-points): from 27 s (bands at 60 k-points) to 2.0 min (bands at 955 k-points) on 16 vCPUs (Intel Xeon), summing to 8.7 min.", "BoltzTraP2, band interpolation and Boltzmann transport, 5 runs (16 atoms, 10 bands): from 4 s (60 irreducible k-points) to 26 s (1,910 irreducible k-points) on 4 vCPUs (AMD EPYC), summing to 48 s.", "Together these used 2.4 vCPU-hours."]}}